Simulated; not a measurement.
{"formula": "GeTe", "space_group": "Pnma", "property": "large polarons", "method": {"name": "r²SCAN+rVV10, by Fröhlich's model and Feynman's solution of it, from the band masses, the Born charges and the vibrations at Γ, with the response to a field in r²SCAN", "program": "dft", "known_error": "In our tests on six simple semiconductors and halides, the electrons' coupling lay within 20% of the value that follows from measurements in five (listed by Devreese, arXiv:cond-mat/0004497) and was half of it in CuCl (whose measured phonon we took from memory), and holes, edges of d or f bands and compounds of Pb, Bi or Po weren't tested."}, "notes": ["Spin–orbit coupling is left out. Where the edge is made of the p, d or f levels of Te, it can change a mass severalfold, and the other values change with the mass.", "Masses are in electron masses, at the polar phonons' energy from each band edge, and α is the Fröhlich coupling. The model leaves out short-range forces, which can trap a carrier whatever its α.", "Here k is in the reciprocal vectors of the cell that is given."], "caution": "Some of these results are doubtful; see the notes after them.", "values": {"electron_frohlich_coupling": 0.199, "electron_polaron_binding_meV": 4.1, "electron_polaron_mass_m_e": 0.23, "hole_frohlich_coupling": 0.18, "hole_polaron_binding_meV": 3.6, "hole_polaron_mass_m_e": 0.24, "mean_longitudinal_polar_phonon_meV": 20}, "structure": {"cell": {"a": 11.819, "b": 4.141, "c": 4.633}, "sites": [["Ge", "4c", 0.13, 0.25, 0.0944], ["Te", "4c", 0.358, 0.25, 0.9926]], "relaxed_in": "r²SCAN+rVV10", "starting_structure": "a calculated one from the Materials Project"}, "ground_state": {"method": "r²SCAN+rVV10", "program": "dft", "energy_above_hull_meV_per_atom": 57, "magnetic_order": "none"}, "notes_on_the_results": {"notes": ["ε∞ is 17.89 and ε₀ is 23.9, and 1/ε∞ − 1/ε₀, as a mean over directions, is 0.0134. The longitudinal polar modes that screen most lie between 18 and 23 meV.", "Electrons, at a point near k = (0, 0, 0.12): the conductivity mass is 0.22, and α uses ⟨√m⟩² = 0.33. Summed over the polar modes, α is 0.20, and with a mean phonon of 21 meV the length √(ħ/2mω) is 23.7 Å. The polaron is bound by 4.1 meV, and its mass is 0.23. With the band's anisotropy, the coupling is taken to add to the polaron's mass as α = 0.29 would in a round band. By direction and band, the masses run from about 0.088 to 1.1 or more, so one mass stands for them only roughly.", "Holes, at a point near k = (0, 0, 0.38): the conductivity mass is 0.24, and α uses ⟨√m⟩² = 0.27. Summed over the polar modes, α is 0.18, and with a mean phonon of 20 meV the length √(ħ/2mω) is 26.6 Å. The polaron is bound by 3.6 meV, and its mass is 0.24. With the band's anisotropy, the coupling is taken to add to the polaron's mass as α = 0.20 would in a round band. By direction and band, the masses run from about 0.15 to 0.83 or more, so one mass stands for them only roughly.", "With so narrow a calculated gap, ε∞ and a light band's mass can be far off, and the polarons' values with them.", "The remaining notes are on the crystal's structure and ground state.", "Started from a learned potential's guess instead, DFT relaxes the crystal into another form, with space group Pnma and 26.71 Å³ per atom, which is 15 meV per atom lower.", "The crystal lies 57 meV per atom above another structure of this formula, one from Alexandria in space group R-3m.", "Another structure of this formula, one from the Materials Project in space group R3m, lies 32 meV per atom below the crystal.", "In r²SCAN+rVV10, a gap as narrow as this crystal's is often half the real one, or less."]}, "run_times": {"this_property": ["r²SCAN+rVV10 finite-difference Γ-point phonons with their ground state (8 atoms, 168 k-points): 78 s on 16 vCPUs (AMD EPYC).", "r²SCAN DFPT permittivity and Born charges with their ground state (8 atoms, 168 k-points, 1,728-point k-mesh for the field's response in a reduced basis): 3.6 min on 16 vCPUs (AMD EPYC).", "r²SCAN+rVV10 single point with band energies, 2 runs (8 atoms, 100 k-points, bands at 106 k-points): 5 to 10 s each on 16 vCPUs.", "r²SCAN+rVV10 single point with band energies, 2 runs (8 atoms, 100 k-points, bands at 1 k-point): 10 to 12 s each on 4 vCPUs (AMD EPYC).", "Together these used 84 vCPU-minutes."]}}